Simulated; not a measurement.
{"formula": "Sr2La3NpN6", "space_group": "C2/m", "property": "magnetic ground state among collinear orders", "method": {"name": "r²SCAN", "program": "dft", "known_error": "On compounds of Ce, Yb and the actinides in our tests, it told rightly whether a magnet has a net moment or is an antiferromagnet in 29 of 41, and gave moments to 30 of 43 that have no magnetic order."}, "notes": ["The moments are spins alone, and a site's is that within a sphere whose radius is about 0.4 of its atom's shortest bond.", "A label such as N2 counts that element's sites, in the structure's order.", "The values with spin–orbit coupling rest on a further run, with no atom moved and the spins started along c. All the others leave it out. A small change in an actinide's spin doesn't show that the coupling matters little.", "A partly filled 5f shell has several states in r²SCAN, and a calculation can end in one that is up to 0.1 eV per atom above the lowest, with another gap and another ranking of the magnetic orders.", "The moments on neptunium are the spins alone, without the orbital moment, which opposes the spin and is usually as large or larger. The real moments on neptunium, and their order, may be quite different, or they may vanish.", "r²SCAN puts the filled 5f levels of neptunium too high and the empty ones too low, so the real gap may be much wider than r²SCAN's."], "caution": "Some of these results are doubtful; see the notes after them.", "values": {"magnetic_order": "antiferromagnetic", "kind_of_order_is_decided_in_this_method": false, "net_moment_μB_per_formula_unit": 0.0, "site_moments_μB": {"Np": [1.95, -1.95], "N2": [0.08, -0.08]}, "with_spin_orbit": {"sizes_of_spin_moments_μB": {"Np": 1.78}}, "without_it_on_the_same_k_points": {"sizes_of_spin_moments_μB": {"Np": 1.94}}, "list_of_orders": [{"order": "the ground state's order (spins opposed in all of the Np–Np pairs at 6.40 Å, none at 6.42 Å and all at 7.36 Å)", "energy_meV_per_magnetic_atom": -1.7}, {"order": "spins opposed in all of the Np–Np pairs at 6.40 Å, 2/3 at 6.42 Å and all at 7.36 Å", "energy_meV_per_magnetic_atom": -1.4}, {"order": "parallel spins", "energy_meV_per_magnetic_atom": 0}, {"order": "spins opposed in none of the Np–Np pairs at 6.40 Å, 2/3 at 6.42 Å and all at 7.36 Å", "energy_meV_per_magnetic_atom": 0.1}]}, "structure": {"cell": {"a": 6.431, "b": 11.106, "c": 6.396, "beta": 109.94}, "sites": [["Sr", "4g", 0, 0.1663, 0], ["La", "2c", 0, 0, 0.5], ["La", "4h", 0, 0.3415, 0.5], ["Np", "2b", 0, 0.5, 0], ["N", "4i", 0.2787, 0, 0.2703], ["N", "8j", 0.2113, 0.362, 0.2286]], "relaxed_in": "r²SCAN", "starting_structure": "a calculated one from the Alexandria database"}, "ground_state": {"method": "r²SCAN", "program": "dft", "energy_above_hull_meV_per_atom": 19}, "notes_on_the_results": {"notes": ["By their coarse meshes of k-points, the list's energies can be several meV off.", "The magnetic order is undecided, since the lowest states are too close to rank with confidence. One of them has a net moment of 2.0 μB per formula unit, and the values are for another. Spins are opposed in all of the Np–Np pairs at 6.40 Å and in none at 6.42 Å. The spins form alternating (001) layers, 6.0 Å apart. With its spins parallel, the net moment is 2.00 μB per formula unit, which counts the spin outside the spheres too.", "This is the lowest state found from seven collinear starts. The list's distances and energies, per Np, are from rougher runs with fewer k-points, on the structure relaxed from parallel spins. With the full k-points, and relaxed only where that promised a gain, this state lies 1.0 meV per Np below parallel spins. Relaxing this order promised next to no gain, so its structure is the one to which the parallel start relaxed. The gap depends on the order: in r²SCAN and on the same k-points, another state, with a net moment of 2.0 μB per formula unit, has a gap that is 0.22 eV narrower. The list leaves out further states, from +0.3 up."]}}